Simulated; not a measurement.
{"formula": "Y4Ge2SeS", "space_group": "P2/m", "property": "electric field gradients and quadrupole couplings", "method": {"name": "r²SCAN", "program": "dft", "known_error": "In our tests on 74 crystals, 83 quadrupole couplings of various elements lay typically 10% from the measured ones, and within 25% four times in five, though small ones can be far off."}, "notes": ["The gradients are for atoms at rest. Vzz is the tensor's principal value of largest size. A coupling is the size of eQVzz/h, for the isotope's tabulated quadrupole moment Q (Stone, IAEA, INDC(NDS)-0833, 2021). A site's number counts its element's sites in the structure's order."], "caution": "Some of these results are doubtful; see the notes after them.", "structure": {"cell": {"a": 7.099, "b": 4.093, "c": 7.119, "beta": 109.4}, "sites": [["Y", "2m", 0.257, 0, 0.7612], ["Y", "2n", 0.2507, 0.5, 0.2416], ["Ge", "1a", 0, 0, 0], ["Ge", "1e", 0.5, 0.5, 0], ["Se", "1f", 0, 0.5, 0.5], ["S", "1g", 0.5, 0, 0.5]], "relaxed_in": "r²SCAN", "starting_structure": "a calculated one from the Alexandria database"}, "values": {"sites": {"Y1": {"Vzz_1e21_V_per_m2": 0.96, "asymmetry": 0.38}, "Y2": {"Vzz_1e21_V_per_m2": 0.9, "asymmetry": 0.65}, "Ge1": {"Vzz_1e21_V_per_m2": 0.53, "asymmetry": 0.55, "isotope": "73Ge", "quadrupole_coupling_size_MHz": 2.5, "highest_NQR_line_MHz": 0.406}, "Ge2": {"Vzz_1e21_V_per_m2": null}, "Se": {"Vzz_1e21_V_per_m2": -3.41, "asymmetry": 0.26}, "S": {"Vzz_1e21_V_per_m2": -1.44, "asymmetry": 0.24, "Vzz_axis": "at 52° to its shortest bond (to Y)", "isotope": "33S", "quadrupole_coupling_size_MHz": 2.42, "highest_NQR_line_MHz": 1.22}}}, "ground_state": {"method": "r²SCAN", "program": "dft", "energy_above_hull_meV_per_atom": 32, "magnetic_order": "none"}, "notes_on_the_results": {"notes": ["In 10²¹ V/m², Vzz comes out as +0.22 (asymmetry 0.64) at Ge2. That isn't given as a value, since it changes much with the k-points.", "By Löwdin's projections, S's p orbital along the axis of Vzz holds 1.61 electrons, and the two across it 1.60 each on average. These counts move charge from anions to cations, so they compare only between sites with like neighbours, and to about 0.03 electron. In our tests an imbalance of under 0.2 electron followed the gradient poorly.", "At Y1, Y2, Ge1 and Se, a coarser mesh of k-points may change the gradient by up to a quarter, or by 0.04 × 10²¹ V/m² where it is small."]}, "run_times": {"this_property": ["r²SCAN single point with electric field gradients, 2 runs (8 atoms): 16 s (960 k-points) and 36 s (1,920 k-points) on 16 vCPUs (AMD EPYC).", "r²SCAN single point (8 atoms, 432 k-points): 12 s on 16 vCPUs (AMD EPYC).", "Together these used 17 vCPU-minutes."]}}